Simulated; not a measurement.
{"formula": "Pb2MnBr6", "space_group": "C2/m", "property": "one free layer's structure and bands, and the energy to peel it off the crystal", "method": {"name": "r²SCAN+U+rVV10 (U = 1.7 eV on Mn), with HSE06 for the gap that is marked so", "program": "dft", "known_error": "Layers with moments or a Hubbard U are all but untested against measurement, and in our tests of r²SCAN+rVV10 on others its exfoliation energies lay within the wide scatter of measurements for three crystals and 35% under the one measurement for a fourth, the gaps of 11 monolayers were on average a fifth narrower than tunnelling spectra give on a substrate (which itself narrows them), and the ionisation energies of three dichalcogenides were within 0.15 eV of the usual values on a substrate, so that with the narrow gaps their affinities came out 0.4 to 0.6 eV too large, while wide-gap BN's ionisation energy was 1.5 eV too small. Those tests were all without HSE06."}, "notes": ["Here k is in the reciprocal vectors of the layer's cell.", "The layer's gap and levels depend on the Hubbard U, and on the program: in our tests on three such layers, two programs' gaps differed by 0.03 to 0.5 eV.", "The layer's other figures leave out spin–orbit coupling.", "The free layer keeps the order of spins that it has within the crystal, though the crystal as a whole is antiferromagnetic, and no other was tried.", "The layer was relaxed with about 14 Å of vacuum between its images, keeping its symmetry, and wasn't tested for distortions or unstable vibrations. Its cell is converged to about 0.3% by its stress, with any steps made between relaxations in fixed cells.", "The space group and the ground state are the bulk crystal's, as are the sizes of the errors in the later notes, though their warnings about the method hold for the layer too.", "The remaining notes are on the crystal's structure and ground state.", "In our tests on five chlorides and bromides, the gap in r²SCAN with a U was up to 1.5 eV too narrow.", "With spin–orbit coupling a gap in r²SCAN+U+rVV10 is usually too narrow, so it needn't be nearer the real one than the gap without.", "r²SCAN+U+rVV10 can choose the wrong magnetic order, or give one to a crystal that really has none."], "caution": "Some of these results are doubtful; see the notes after them.", "values": {"exfoliation_energy_meV_per_Å2": 14.8, "exfoliation_energy_meV_per_atom": 78, "exfoliation_energy_without_relaxing_the_layer_meV_per_Å2": 23.5, "layer_band_gap_eV": 3.4, "layer_gap_is_direct": false, "layer_least_direct_gap_within_one_spin_eV": 3.59, "layer_valence_top_at": "k = (0, 0.5)", "layer_conduction_bottom_at": "Γ", "layer_band_gap_hse06_eV": 3.85, "layer_band_gap_with_spin_orbit_eV": 2.88, "layer_ionisation_energy_eV": 7.06, "layer_electron_affinity_eV": 3.65, "layer_magnetic_order": "ferromagnetic", "layer_net_moment_μB_per_formula_unit": 5.0, "layer_thickness_between_outermost_nuclei_Å": 3.45, "layer_strain_when_freed_percent": {"least": -4.1, "greatest": 1.4}, "layer_spacing_in_the_crystal_Å": 5.64, "shortest_contact_between_layers_Å": 3.54}, "structure": {"free_layer": {"layer_group_in_its_standard_setting": "c2/m11", "cell": {"a": 4.149, "b": 11.341, "gamma": 100.54}, "columns": ["element", "x", "y", "height_Å", "moment_within_its_sphere_μB"], "atoms": [["Pb", 0.3376, 0.6752, -0.174, 0.0], ["Pb", 0.6624, 0.3248, 0.174, 0.0], ["Mn", 0.0, 0.0, 0.0, 4.56], ["Br", 0.909, 0.818, -1.727, 0.02], ["Br", 0.2132, 0.4264, -1.667, 0.0], ["Br", 0.5515, 0.1031, -1.435, 0.04], ["Br", 0.4485, 0.8969, 1.435, 0.04], ["Br", 0.7868, 0.5736, 1.667, 0.0], ["Br", 0.091, 0.182, 1.727, 0.02]], "relaxed_in": "r²SCAN+U+rVV10 (U = 1.7 eV on Mn)"}, "bulk_crystal": {"cell": {"a": 15.149, "b": 4.09, "c": 8.66, "beta": 88.72}, "sites": [["Pb", "4i", 0.3793, 0, 0.6072], ["Mn", "2a", 0, 0, 0], ["Br", "4i", -0.0359, 0, 0.3054], ["Br", "4i", 0.2506, 0, 0.3156], ["Br", "4i", 0.3839, 0, 0.9528]], "relaxed_in": "r²SCAN+U+rVV10 (U = 1.7 eV on Mn)", "starting_structure": "a calculated one from the Alexandria database"}}, "ground_state": {"method": "r²SCAN+U+rVV10", "program": "dft", "energy_above_hull_meV_per_atom": 23, "magnetic_order": "antiferromagnetic"}, "notes_on_the_results": {"notes": ["The layer changes its shape when it's freed, with atoms moving by up to 0.7 Å.", "The edges of the layer's gap belong to opposite spins.", "Where the edges lie is less sure than the gap, since other valleys may come close.", "In HSE06, by the DFT code, at the same positions and without spin–orbit coupling, the layer's gap is 3.85 eV. The crystal's gap in HSE06 is 3.69 eV.", "In the DFT code's r²SCAN+U+rVV10, the layer's gap is 2.88 eV with spin–orbit coupling and 3.40 eV without. The run with the coupling was started with the spins along the layer's normal.", "The shortest contact between the crystal's layers is Pb–Br, which may be partly a chemical bond, unlike those in the van der Waals crystals of our tests.", "The remaining notes are on the crystal's structure and ground state.", "The crystal's relaxation moved far from the starting structure."]}, "run_times": {"this_property": ["r²SCAN+U+rVV10 single point, 15 runs (18 atoms, 36 k-points, spin-polarised): 5 to 91 s each on 16 vCPUs, summing to 7.6 min.", "r²SCAN+U+rVV10 single point, 2 runs (9 atoms, 12 k-points, spin-polarised, cell with vacuum): 27 to 36 s each on 4 vCPUs (Intel Xeon).", "r²SCAN+U+rVV10 relaxation in a fixed cell, 6 runs (9 atoms, 12 k-points, spin-polarised, cell with vacuum): from 7 s (4 steps) to 36 s (6 steps) on 16 vCPUs, summing to 2.4 min.", "r²SCAN+U+rVV10 single point with band energies, 5 runs (9 atoms, spin-polarised, cell with vacuum): from 10 s to 34 s (both of those: 12 k-points, bands at 36 k-points) on 16 vCPUs, summing to 92 s.", "HSE06 single point with band energies, 2 runs (spin-polarised): 25 s (18 atoms, 24 k-points, bands at 4 k-points) and 1.7 min (9 atoms, 12 k-points, bands at 8 k-points, cell with vacuum) on 32 vCPUs (Intel Xeon).", "PBEsol+U single point (9 atoms, 5 k-points, spin-polarised, cell with vacuum): 17 s on 4 vCPUs (Intel Xeon).", "HSE06 single point (9 atoms, 12 k-points, spin-polarised, cell with vacuum): 34 s on 32 vCPUs (Intel Xeon).", "r²SCAN+U+rVV10+SOC single point with band energies, 2 runs (9 atoms, 10 k-points, cell with vacuum): 25 s (with a search for the band edges over many further k-points) and 30 s (bands at 13 k-points) on 16 vCPUs (Intel Xeon).", "Together these used 4.8 vCPU-hours."]}}